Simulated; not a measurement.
{"step": "Al(N(CH3)2)(Me-amd)* → Al(N(CH3)2)* + Me-amd*", "abbreviations": {"Me-amd": "N,N'-dimethylacetamidinate, C4H9N2"}, "face": "θ-CuAl₂(101)", "about": "Part of a network of reactions for the thermal atomic layer deposition of CuAl2 on itself. The slab was cut from the crystal at rev-vdW-DF2's lattice (a = 6.044, c = 4.870 Å), and is 6.3 Å thick, with its lowest 42% of atoms held and Al and Cu outermost. In rev-vdW-DF2 its surface energy is 20% above that of the lowest face that was tried, (001), at chemical potentials midway between those of the film's equilibria with its two neighbouring solids. In rev-vdW-DF2's tests of this slab with Cl, CO and an adatom, a finer k-mesh than the energies' moved an energy of adsorption by up to 0.03 eV (2.5%), a wider cell (where the site was the same) by 0.01 eV (1.1%), and more held layers by 0.11 eV (10.4%), where the percentages are of those energies' mean size. By rev-vdW-DF2's static energies this ending would take up more Al even at the film's Al-poor limit, so a lone fragment here binds to a face that would probably be partly covered. The film is taken to be this form of the crystal, though it may grow in another, or be amorphous.", "method": "Plane-wave PAW DFT in our DFT code. rev-vdW-DF2 made the structures and vibrations, from starts that learned potentials proposed, and r²SCAN+rVV10, optB88-vdW and RPBE are single points on those structures. optB88-vdW is close kin to rev-vdW-DF2, so their agreement shows little, and RPBE has no dispersion, so it binds large fragments too weakly. A star marks what is adsorbed. Each fragment is alone in its cell on a clean face, where a film that grows is crowded and rough. Energies are electronic, with no zero-point energy unless they say so. The slab is Al64Cu32, with its lowest 40 atoms held, in a cell of 1.88 nm² by 25 Å, with a dipole correction. Its k-mesh is 2×2 shifted for structures and 2×2 shifted for energies, which are extrapolated from a Gaussian smearing of 0.2 eV. Each energy had a search for lower electronic states. rev-vdW-DF2's also tested for a magnet, and the other methods have spin only where it found one. Wavenumbers are with the slab held still, so by the reduced mass the stretch of a bond to one of its atoms is too low, by up to about half where that atom is much the lighter. Reactants and products are each at their lowest found, and apart, from runs that aren't among those timed here. Atoms count as bonded within 1.22 times the sum of their covalent radii plus 0.1 Å, and hollows of different stacking aren't told apart.", "search": "The learned potential PET-MAD began 32 scans, and refined the lowest, which it also tried at 24 other places. Another learned potential climbed from 32 copies of the lowest tops. DFT tried 3 of the lowest paths, and a lower one may exist. Moves between sites and conformers are taken to be faster than the step. One calculator jumped between all these structures, which is the likely cause of any warning on its trajectory's energy.", "known_errors": ["Against 15 barriers of small molecules on Ru, Rh, Ir and NiAl, derived from measurements (three are those of functionals that match molecular beams, one of them RPBE), the mean absolute error was 0.41 eV (46% of the mean size) in rev-vdW-DF2, 0.50 (55%) in r²SCAN+rVV10, 0.35 (39%) in optB88-vdW and 0.16 (18%) in RPBE. On average rev-vdW-DF2 put the 7 from the gas 0.56 eV (77%) too low, the 5 splittings on the surface 0.29 eV (31%) too low and the 3 recombinations 0.28 eV (22%) too high. In rev-vdW-DF2, 29 differences between them of over 0.2 eV (0.87 on average) were 58% off, and 86% had the right sign. So rev-vdW-DF2 missed our pass mark (0.2 eV and 25%, with differences under 50% off and 85% right in sign). RPBE met it. Trends between faces are barely tested. No measured case had a halogen, a precursor or a large ligand, or was on Mo or a silicide.", "In all 26 whole reactions that were checked against tabulated enthalpies (of metal halides, carbonyls and RuO₄), all four methods put the way from the gaseous precursor to the film too far uphill, by a mean 1.6 to 1.9 eV a molecule (47% to 57% of the mean size). Their spread doesn't show this error, and how it's shared among the steps is unknown.", "A random 162 steps were searched again on PET-MAD alone, about three times as hard and from another seed. In rev-vdW-DF2 its top was over 0.1 eV lower (about 14% of a typical barrier) in 24, and that much higher in 11. Only 10 of the lower ones were converged saddles that lead to the products, and those were at most 0.5 eV lower.", "As a test of the program alone, VASP made r²SCAN+rVV10 single points on the same structures for 1099 steps of smaller fragments without spin. Its barriers differed from our DFT code's by a mean 0.004 eV (0.6% of their mean size), and by at most 0.03."], "outcome": "The top is a saddle that was converged on DFT's forces, with a negative curvature along its mode. DFT relaxations from its two sides gave the structures before and after it. Those could stop at 0.05 eV/Å, so either may be a shelf and no true minimum.", "top_above_the_reactants_eV": {"rev-vdW-DF2": 0.99, "r²SCAN+rVV10": 1.23, "optB88-vdW": 1.03, "RPBE": 1.36, "range": "0.37 eV, 32% of their mean size (0.24 eV without RPBE)"}, "reaction_energy_eV": {"rev-vdW-DF2": 0.36, "r²SCAN+rVV10": 0.45, "optB88-vdW": 0.46, "RPBE": 0.62, "range": "0.26 eV, 55% of their mean size (0.10 eV without RPBE)", "signs": "agree"}, "rates": {"about": "By transition-state theory, at kT/h over the highest in free energy of the top and the two sides, with no tunnelling, diffusion or count of equivalent paths. Where two fragments meet, a constant is per site, and is to be multiplied by both coverages. The adsorbate's atoms vibrate harmonically on a rigid slab, with imaginary modes and those under 50 cm⁻¹ raised to that, which understates the entropy of what is loosely bound.", "°C": [200, 300, 400], "forward": {"rev-vdW-DF2_zero_point_change_to_the_top_eV": -0.01, "rev-vdW-DF2_prefactor_over_the_top_at_300_°C_per_s": "6.9e+10", "log10_rate_constant_per_s": {"rev-vdW-DF2": [0.5, 2.3, 3.5], "r²SCAN+rVV10": [-2.1, 0.1, 1.7], "optB88-vdW": [0.0, 1.9, 3.2], "RPBE": [-3.5, -1.0, 0.7], "range": [4.0, 3.3, 2.8], "range_without_RPBE": [2.6, 2.2, 1.8]}}, "backward": {"rev-vdW-DF2_zero_point_change_to_the_top_eV": -0.03, "rev-vdW-DF2_prefactor_over_the_top_at_300_°C_per_s": "2.1e+12", "log10_rate_constant_per_s": {"rev-vdW-DF2": [5.9, 7.1, 7.9], "r²SCAN+rVV10": [4.3, 5.7, 6.7], "optB88-vdW": [6.5, 7.6, 8.3], "RPBE": [4.7, 6.0, 7.0], "range": [2.2, 1.9, 1.6], "range_without_RPBE": [2.2, 1.9, 1.6]}}}, "in_rev-vdW-DF2": {"apart": {"Al(N(CH3)2)(Me-amd)*": "Al to 1 Al and 1 Cu; N to 1 Al", "Al(N(CH3)2)*": "Al to 5 Al and 1 Cu; N to 1 Al", "Me-amd*": "N to 1 Al (×2)"}, "along_the_path": {"before": {"eV_against_the_top_on_the_structures_mesh": -0.54, "parting_Al1–N15_Å": 1.93, "bonded": "Al to 3 Al and 1 Cu; N to 1 Al (×2)"}, "top": {"eV_against_the_top_on_the_structures_mesh": 0.0, "parting_Al1–N15_Å": 2.31, "bonded": "Al to 4 Al and 1 Cu; N to 1 Al (×3)"}, "after": {"eV_against_the_top_on_the_structures_mesh": -0.33, "parting_Al1–N15_Å": 3.57, "bonded": "Al to 5 Al and 1 Cu; N to 1 Al (×3)"}}, "at_the_top": {"bonds_to_the_slab_Å": {"Al1–Cu(s)": [2.44], "Al1–Al(s)": [2.64, 2.72, 2.79, 3.07], "N6–Al(s)": [2.11], "N15–Al(s)": [2.16], "N21–Al(s)": [1.94]}, "own_bonds_Å": {"Al1–N6": 1.96, "C2–N6": 1.48, "N6–C7": 1.48, "Al1–N15": 2.31, "C11–N15": 1.48, "N15–C16": 1.38, "C16–C17": 1.51, "C16–N21": 1.33, "N21–C22": 1.47}, "bader_charge_e": -0.8, "bader_charges_e": {"Al1": 1.09, "C2": 0.28, "N6": -1.5, "C7": 0.29, "C11": 0.29, "N15": -1.38, "C16": 0.96, "C17": 0.01, "N21": -1.36, "C22": 0.3}, "work_function_eV": {"clean": 4.58, "with_it": 3.41}, "d_band_centre_of_the_bonded_atoms_when_clean_eV": -3.3, "largest_move_of_a_slab_atom_Å": 0.54, "wavenumbers_cm-1": "24 70 73 85 98 108 124 138 159 168 190 210 213 219 220 238 262 273 283 316 330 356 378 418 501 507 568 600 801 870 936 998 1011 1015 1072 1076 1083 1093 1096 1111 1129 1136 1201 1304 1354 1376 1377 1402 1403 1413 1415 1418 1431 1435 1435 1436 1450 1454 1459 1502 2888 2900 2912 2917 2945 2951 2961 2971 2978 2979 2991 2996 2997 2998 3086", "structure_Å": "Al1 0.00 0.00 1.12; C2 2.34 0.70 2.75; H3 3.11 1.47 2.94; H4 2.03 0.28 3.73; H5 2.81 -0.10 2.15; N6 1.19 1.27 2.02; C7 0.56 2.33 2.83; H8 1.26 3.17 2.98; H9 -0.33 2.72 2.32; H10 0.26 1.94 3.82; C11 -1.42 -2.21 2.73; H12 -2.26 -1.82 2.14; H13 -1.34 -1.61 3.65; H14 -1.67 -3.25 3.00; N15 -0.20 -2.16 1.90; C16 0.93 -2.67 2.51; C17 0.95 -2.78 4.01; H18 0.63 -1.84 4.48; H19 0.23 -3.55 4.34; H20 1.93 -3.05 4.40; N21 1.99 -3.03 1.79; C22 3.25 -3.39 2.46; H23 4.03 -3.53 1.69; H24 3.16 -4.34 3.01; H25 3.60 -2.60 3.14; Al(s) 0.02 0.55 -1.91; Al(s) -0.50 -2.30 -0.24; Cu(s) 1.67 -0.68 -0.52; Al(s) 1.78 1.88 0.09; Al(s) -2.39 0.32 0.04; Al(s) 2.12 -3.02 -0.15"}}, "notes": ["Whatever has over nine atoms other than H is in a wider cell than the rest. Each energy is taken against its own cell's clean slab."], "doubts": ["Some of these results are doubtful; see the notes after them."], "notes_on_the_results": {"doubts": ["On a rigid slab the saddle has no imaginary mode, so its lowest one is left out of the rates."]}, "run_times": ["a search for a fragment's poses with the learned potential PET-MAD (121 atoms): 976 s on 16 vCPUs (Intel Xeon).", "a search for a step's saddles with the learned potential PET-MAD (121 atoms): 2,612 s on 16 vCPUs (Intel Xeon).", "rev-vdW-DF2 search for a saddle and its ends in our DFT code, with the learned potential PET-MAD choosing the steps, 2 runs (121 atoms): 956 to 1,282 s each on 16 vCPUs (AMD EPYC, Intel Xeon).", "rev-vdW-DF2 relaxation of a slab in our DFT code (96 atoms): 142 s on 16 vCPUs (Intel Xeon).", "rev-vdW-DF2 single point on a slab in our DFT code, with a search for lower electronic states, 3 runs (96 to 121 atoms): 40 to 350 s each on 16 vCPUs (Intel Xeon).", "r²SCAN+rVV10 single point on a slab in our DFT code, with a search for lower electronic states, 2 runs (96 to 121 atoms): 136 to 160 s each on 16 vCPUs (AMD EPYC, Intel Xeon).", "optB88-vdW single point on a slab in our DFT code, with a search for lower electronic states, 2 runs (96 to 121 atoms): 31 to 41 s each on 16 vCPUs (AMD EPYC).", "RPBE single point on a slab in our DFT code, with a search for lower electronic states, 2 runs (96 to 121 atoms): 27 to 33 s each on 16 vCPUs (AMD EPYC).", "searches for saddles and their ends with a learned potential, and not DFT (121 atoms): 14 s on one shared H100.", "rev-vdW-DF2 force constants of an adsorbate by finite differences in our DFT code, 5 runs (121 atoms): 672 to 2,244 s each on 16 vCPUs (AMD EPYC, Intel Xeon)."]}